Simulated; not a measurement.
{"formula": "Fr2InGaCl6", "space_group": "Fm-3m", "property": "spin–orbit splittings at the band edges", "method": {"name": "r²SCAN with spin–orbit coupling", "program": "dft", "known_error": "In our tests on 11 semiconductors with no atom heavier than tellurium, r²SCAN's split-off energies were typically 5% under the measured ones (in Carrier and Wei, arXiv:cond-mat/0403409), while its gaps are usually too narrow, and its spin splittings have had only one test against measurement (Sakano et al., arXiv:1205.3005)."}, "notes": ["The bands, and so the gap, were made self-consistent with spin–orbit coupling, with no atom moved.", "The crystal has an inversion, which with time reversal keeps every level twofold, so no band's spins are split.", "The remaining notes are on the crystal's structure and ground state.", "Nearly all the compounds of Fr from which the hull is built are copies of like elements' compounds, so a missing competing phase is likelier than usual.", "The gap of a halide in r²SCAN+rVV10 is typically 25 to 35% too narrow, by our tests."], "structure": {"cell": {"a": 10.719}, "sites": [["Fr", "8c", 0.25, 0.25, 0.25], ["In", "4a", 0, 0, 0], ["Ga", "4b", 0.5, 0.5, 0.5], ["Cl", "24e", 0.2362, 0, 0]], "relaxed_in": "r²SCAN+rVV10", "starting_structure": "a guess, made by putting other elements into another crystal's structure, with its cell estimated from like compounds, by learned potentials and a fit to DFT's volumes"}, "values": {"r²SCAN_gap_without_the_coupling_eV": 1.94, "r²SCAN_gap_with_the_coupling_eV": 1.94, "valence_top_at": "X", "conduction_bottom_at": "L", "valence_spin_splitting_meV": 0, "valence_spin_splitting_coefficient_α_eV_Å": 0, "conduction_spin_splitting_meV": 0, "conduction_spin_splitting_coefficient_α_eV_Å": 0}, "ground_state": {"method": "r²SCAN+rVV10", "program": "dft", "energy_above_hull_meV_per_atom": 40, "magnetic_order": "none"}, "notes_on_the_results": {"notes": ["Without the coupling, neither edge is a threefold level that lies clear of the other bands, so no split-off energy is given."]}, "run_times": {"this_property": ["r²SCAN single point, 2 runs (10 atoms): 9 s (3×3×3 k-mesh) and 12 s (5×5×5 k-mesh) on 4 vCPUs (Intel Xeon).", "r²SCAN single point with band energies, 3 runs (10 atoms, 3×3×3 k-mesh): from 16 s (bands at 19 k-points) to 17 s (bands at 30 k-points) on 4 vCPUs (Intel Xeon), summing to 50 s.", "r²SCAN+SOC single point with band energies (10 atoms, 3×3×3 k-mesh, with a search for the band edges over many further k-points): 93 s on 16 vCPUs (Intel Xeon).", "Together these used 30 vCPU-minutes."]}}